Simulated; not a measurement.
{"formula": "C5H6N2O2S", "space_group": "P-1", "property": "band gap", "method": {"name": "HSE06, without phonons or spin–orbit coupling, but for the values that name the coupling", "program": "dft", "known_error": "In our tests on crystals of molecules or rare-gas atoms, HSE06's gap was 2 to 4.6 eV narrower than our G₀W₀'s and 3.8 narrower than one measured band gap, though 0.3 above one edge of absorption."}, "notes": ["Coordinates of k are in the reciprocal axes of the conventional cell."], "values": {"band_gap_eV": 4.89, "gap_type": "indirect, but nearly direct", "valence_top_at": "zone-boundary point k = (0.5, −0.5, 0.5)", "conduction_bottom_at": "zone-boundary point k = (0, 0, 0.5)", "least_direct_gap_eV": 4.91, "least_direct_gap_at": "zone-boundary point k = (0.5, −0.5, 0)", "band_gap_with_spin_orbit_eV": 4.89}, "structure": {"cell": {"a": 4.956, "b": 6.881, "c": 9.616, "alpha": 108.04, "beta": 94.7, "gamma": 95.42}, "sites": [["C", "2i", 0.0578, 0.2966, 0.2546], ["C", "2i", 0.0885, 0.3018, 0.4008], ["C", "2i", 0.1465, 0.8407, 0.8445], ["C", "2i", 0.2755, 0.9486, 0.6436], ["C", "2i", 0.3152, 0.9677, 0.7921], ["H", "2i", 0.0591, 0.3443, 0.8484], ["H", "2i", 0.0805, 0.743, 0.3337], ["H", "2i", 0.1701, 0.8464, 0.9588], ["H", "2i", 0.2509, 0.404, 0.4791], ["H", "2i", 0.4043, 0.0473, 0.6005], ["H", "2i", 0.4737, 0.0819, 0.8638], ["O", "2i", 0.2703, 0.3855, 0.0423], ["O", "2i", 0.485, 0.465, 0.7035], ["N", "2i", 0.0785, 0.8168, 0.5482], ["N", "2i", 0.1121, 0.68, 0.2245], ["S", "2i", 0.2644, 0.4759, 0.1984]], "relaxed_in": "r²SCAN+rVV10", "starting_structure": "a measured one from the Crystallography Open Database"}, "ground_state": {"method": "r²SCAN+rVV10", "program": "dft", "energy_above_hull_meV_per_atom": 255, "band_gap_eV": 4.02, "magnetic_order": "none"}, "notes_on_the_results": {"notes": ["Spin–orbit coupling doesn't change the gap in r²SCAN on this structure, and so is taken not to change HSE06's."]}, "run_times": {"this_property": ["HSE06 single point with band energies (32 atoms, 24 k-points, bands at 8 k-points): 18 s on 16 vCPUs (AMD EPYC).", "r²SCAN single point, 2 runs (32 atoms): 5 s (36 k-points) and 13 s (140 k-points) on 16 vCPUs (AMD EPYC).", "r²SCAN single point with band energies, 3 runs (32 atoms, 36 k-points): from 9 s (bands at 146 k-points) to 11 s (bands at 90 k-points) on 16 vCPUs (AMD EPYC), summing to 30 s.", "r²SCAN+SOC single point with band energies (32 atoms, 36 k-points, with a search for the band edges over many further k-points): 18 s on 16 vCPUs (AMD EPYC).", "Together these used 22 vCPU-minutes.", "Of these, the runs added for a study of the band edges with spin–orbit coupling (methods run: r²SCAN, r²SCAN+SOC) used 18 vCPU-minutes.", "A calculation may also rest on runs that weren't added for it."]}}